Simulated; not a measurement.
{"formula": "Hf2IrSi2", "space_group": "Immm", "property": "Mössbauer parameters", "of": {"nucleus": "193Ir"}, "method": {"name": "r²SCAN", "program": "dft", "known_error": "These runs use's own PAW data, which differ from the ground state's."}, "notes": ["Spin–orbit coupling is left out, which can move the gradients at and beside Hf and Ir. In our tests it moved some heavy elements' by next to nothing, and Bi's in Bi₂Se₃ by over half.", "The line was fitted to shifts from −2.26 to +0.26 mm/s, so one outside that range may be further off."], "values": {"sites": {"Ir": {"isomer_shift_mm_per_s": 0.32, "quadrupole_splitting_mm_per_s": 1.7, "Vzz_1e21_V_per_m2": 11.0, "asymmetry": 0.11, "Vzz_axis": "along b"}}}, "structure": {"cell": {"a": 3.769, "b": 5.283, "c": 8.151}, "sites": [["Hf", "4i", 0, 0, 0.2931], ["Ir", "2b", 0, 0.5, 0.5], ["Si", "4g", 0, 0.2763, 0]], "relaxed_in": "r²SCAN", "starting_structure": "a calculated one from the Alexandria database"}, "ground_state": {"method": "r²SCAN", "program": "dft", "energy_above_hull_meV_per_atom": 45, "magnetic_order": "none"}, "notes_on_the_results": {"notes": ["The parameters are for atoms at rest. Velocities are for the γ ray of 73 keV. The splitting has the sign of eQVzz, for the ground level's tabulated quadrupole moment Q of +751 mb (Stone, IAEA, INDC(NDS)-0833, 2021).", "By Löwdin's projections in the DFT code, Ir's d orbitals hold 8.03 electrons, and dxy + dx²−y² − (dxz + dyz)/2 − dz² is +0.10, with z along the axis of Vzz. These counts move charge from anions to cations, so they compare only between sites with like neighbours, and to about 0.03 electron. A positive imbalance makes Vzz more positive, but uneven p orbitals, which aren't counted, often outweigh it.", "The isomer shift is against Ir metal, from the density at the nucleus by a straight line that is fitted to the measured shifts of 7 sites. So few sites make the known error itself unsure, and five of them are complex ions, which we calculated in salts of our own choice.", "The remaining notes are on the crystal's structure and ground state.", "The crystal lies 45 meV per atom above another structure of this formula, one from Alexandria in space group P4/mbm."]}, "run_times": {"this_property": ["r²SCAN single point with electric field gradients (5 atoms, 5,184 k-points): 43 s on 4 vCPUs (Intel Xeon).", "r²SCAN single point with electric field gradients on a coarser k-mesh as a check (5 atoms, 2,304 k-points): 23 s on 4 vCPUs (Intel Xeon).", "r²SCAN single point (5 atoms, 1,080 k-points): 14 s on 4 vCPUs (AMD EPYC).", "Together these used 5.3 vCPU-minutes."]}}